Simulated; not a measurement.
{"formula": "HfRuSi", "space_group": "P-62m", "property": "relaxed structure and formation energy", "method": {"name": "r²SCAN", "program": "our DFT code", "known_error": "On alloys and other crystals with few anions or none in our tests, it missed measured formation enthalpies by 0.05 eV per atom and volumes by 1.5% on average. Its competing phases and elements may have used any of our builds. Put on one zero, their energies agreed within 0.13 meV per atom in nine of ten, but about one magnetic run in fifty ended in another state."}, "notes": ["The values with spin–orbit coupling rest on a further run, with no atom moved. All the others leave it out.", "The hull is built from a list of measured and predicted phases of these elements, in the same method. Most of those were relaxed by a learned potential and then loosely by DFT, which in a few left the potential's cell as it was.", "In our tests the cohesive energies of 22 transition metals missed by 0.4 eV per atom on average, and a compound carries its elements' errors in proportion.", "The states at the Fermi level are averaged over about 0.1 eV.", "A label such as Si1 counts that element's sites, in the structure's order.", "The formation energy is relative to hcp Hf, hcp Ru and diamond Si.", "A real form can lie above another if it is made at high pressure or temperature. DFT can also misrank two forms, as r²SCAN puts rutile above anatase, and hcp Co above bcc."], "caution": "Some of these results are doubtful; see the notes after them.", "structure": {"cell": {"a": 6.626, "c": 3.671}, "sites": [["Hf", "3f", 0.415, 0, 0], ["Ru", "3g", 0.7545, 0, 0.5], ["Si", "1a", 0, 0, 0], ["Si", "2d", "1/3", "2/3", 0.5]], "relaxed_in": "r²SCAN", "before_relaxation": {"source": "a calculated one from the Materials Project", "space_group": "P-62m", "cell": {"a": 6.624, "c": 3.665}, "sites": [["Hf", "3f", 0.4153, 0, 0], ["Ru", "3g", 0.7539, 0, 0.5], ["Si", "1a", 0, 0, 0], ["Si", "2d", "1/3", "2/3", 0.5]]}}, "values": {"formation_energy_eV_per_atom": -0.982, "energy_above_hull_meV_per_atom": 12, "cohesive_energy_eV_per_atom": 6.76, "band_gap_eV": 0.0, "states_at_fermi_level_per_eV_per_atom": 0.38, "unenhanced_sommerfeld_coefficient_mJ_per_K2_per_mol_of_atoms": 0.91, "density_g_per_cm3": 10.98, "volume_Å3_per_atom": 15.51, "magnetic_order": "none", "formation_energy_with_spin_orbit_eV_per_atom": -0.984, "band_gap_with_spin_orbit_eV": 0.0, "states_at_fermi_level_with_spin_orbit_per_eV_per_atom": 0.39, "dimensions_of_bonding": 3, "is_polar": false, "nearest_neighbours_Å": {"Ru–Si": 2.45, "Hf–Si": 2.71}, "neighbours": {"Hf": "5 Si (4 at 2.71 and 1 at 2.75 Å), 6 Ru (2 at 2.90 and 4 at 3.02 Å) and 4 Hf at 3.45 Å", "Ru": "4 Si (2 at 2.45 and 2 at 2.55 Å), 2 Ru at 2.82 Å and 6 Hf (2 at 2.90 and 4 at 3.02 Å)", "Si1": "6 Ru at 2.45 Å and 3 Hf at 2.75 Å", "Si2": "3 Ru at 2.55 Å and 6 Hf at 2.71 Å"}, "shortest_distances_of_other_pairs_Å": {"Si–Si": 3.67}, "lowest_mixture_of_other_formulas": [{"formula": "Hf2RuSi2", "space_group": "P4/mbm", "share_of_atoms": 0.556, "formation_energy_eV_per_atom": -0.924, "structure_is_from": "OQMD"}, {"formula": "Ru2HfSi", "space_group": "Fm-3m", "share_of_atoms": 0.444, "formation_energy_eV_per_atom": -0.844, "structure_is_from": "the Materials Project"}], "energy_above_that_mixture_meV_per_atom": -93}, "repeats": [{"of": "relaxation and ground state", "report": ["VASP relaxed HfRuSi again in r²SCAN, from our DFT code's structure but with its own starting spins, with VASP's own PAW files and energies of the elements. Our DFT code's values are in brackets.", "It has space group P-62m, with a = 6.622 Å (6.626 Å), c = 3.669 Å (3.671 Å), and no atom shifted by more than 0.002 Å within the cell.", "Formation energy: −0.988 eV per atom (−0.982).", "Volume: 15.48 Å³ per atom (15.51).", "Gap: 0.00 eV (0.00)."], "run_times": {"this_calculation": ["The learned potential PET-OMat, finite-difference Hessian to precondition DFT's relaxation, 3 runs (9 atoms): 9 to 10 s each on 4 vCPUs (AMD EPYC), summing to 29 s."]}}], "notes_on_the_results": {"notes": ["A learned potential took the relaxation's first steps, and DFT finished it. Its relaxation looked for no distortion of lower symmetry, except any that an order of spins or orbitals brings. A separate calculation of its harmonic phonons, in the same method, gave an imaginary mode. That may mean that the crystal would distort at 0 K, but in a metal or a magnet it can also be only an error of that calculation. These values are for the structure as given.", "The crystal lies 12 meV per atom above another structure of this formula, one from the Materials Project in space group Ima2. That structure has a formation energy of −0.994 eV per atom and 15.5 Å³ per atom, and is listed with 18 atoms in its primitive cell. On its own mesh of k-points, that structure's gap is zero in r²SCAN. The Materials Project or the COD lists a sample in that space group.", "The relaxed crystal is itself among the listed phases, one from the Materials Project, and the Materials Project or the COD lists a sample in its space group.", "No lower state came from starting with parallel or opposed spins."]}, "run_times": {"relaxation_and_ground_state": ["The learned potential PET-MAD, first guess at the structure, which DFT may not use (9 atoms): 13 s on 4 vCPUs (AMD EPYC).", "Our DFT code, r²SCAN single point, 9 runs: from 9 s (9 atoms, 360 k-points, light settings) to 31 s (18 atoms, 135 k-points, spin-polarised, light settings) on 4 vCPUs (AMD EPYC), summing to 2.9 min.", "Our DFT code, r²SCAN single point, 3 runs (18 atoms, 180 k-points, spin-polarised, light settings): 22 to 42 s each on 16 vCPUs (AMD EPYC), summing to 1.7 min.", "Our DFT code, r²SCAN relaxation (9 atoms, 360 k-points, 5 steps): 20 s on 4 vCPUs (AMD EPYC).", "Our DFT code, r²SCAN relaxation (9 atoms, 896 k-points, 5 steps): 17 s on 16 vCPUs (AMD EPYC).", "Our DFT code, r²SCAN single point with band energies (9 atoms, 396 k-points, bands at 148 k-points): 21 s on 4 vCPUs (AMD EPYC).", "Our DFT code, r²SCAN single point with density of states (9 atoms, 200 k-points, 1,600-point k-mesh for the density of states): 29 s on 4 vCPUs (AMD EPYC).", "Our DFT code, r²SCAN+SOC single point with density of states (9 atoms, 200 k-points, 1,600-point k-mesh for the density of states): 32 s on 16 vCPUs (AMD EPYC).", "Together these used 58 vCPU-minutes."]}}